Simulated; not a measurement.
{"formula": "CeNiRu2B2", "space_group": "Cmmm", "property": "magnetic ground state among collinear orders", "method": {"name": "r²SCAN", "program": "dft", "known_error": "On compounds of Ce, Yb and the actinides in our tests, it told rightly whether a magnet has a net moment or is an antiferromagnet in 29 of 41, and gave moments to 30 of 43 that have no magnetic order. Its competing phases and elements may have used any of our builds. Put on one zero, their energies agreed within 0.13 meV per atom in nine of ten, but about one magnetic run in fifty ended in another state."}, "notes": ["The moments are spins alone, and a site's is that within a sphere whose radius is about 0.4 of its atom's shortest bond.", "The polarisation is averaged over about 0.1 eV.", "r²SCAN leaves the 4f electron of trivalent Ce at the Fermi level, which can make an insulator a metal. A partly filled 4f shell has several states in r²SCAN, and a calculation can end in one that is up to 0.1 eV per atom above the lowest.", "The moment on Ce is the spin alone, without the orbital moment, which opposes the spin and is usually larger."], "caution": "Some of these results are doubtful; see the notes after them.", "values": {"magnetic_order": "ferromagnetic", "kind_of_order_is_decided_in_this_method": false, "net_moment_μB_per_formula_unit": 0.41, "magnetisation_T": 0.064, "site_moments_μB": {"Ce": 0.42, "Ru": -0.04}, "spin_polarisation_at_fermi_level_percent": 34, "list_of_orders": [{"order": "parallel spins", "energy_meV_per_magnetic_atom": 0}, {"order": "spins opposed in none of the Ce–Ce pairs at 3.02 Å and half at 5.25 Å", "energy_meV_per_magnetic_atom": 0.1}, {"order": "spins opposed in none of the Ce–Ce pairs at 3.02 Å and all at 5.25 Å", "energy_meV_per_magnetic_atom": 3.1}, {"order": "spins opposed in half of the Ce–Ce pairs at 3.02 Å and none at 5.25 Å", "energy_meV_per_magnetic_atom": 7.1}]}, "structure": {"cell": {"a": 5.568, "b": 8.891, "c": 3.022}, "sites": [["Ce", "2a", 0, 0, 0], ["Ni", "2c", 0.5, 0, 0.5], ["Ru", "4f", 0.25, 0.25, 0.5], ["B", "4i", 0, 0.3393, 0]], "relaxed_in": "r²SCAN", "starting_structure": "a calculated one, made by putting other elements into a structure from the Materials Project or the Crystallography Open Database and relaxing it with the learned potential PET-OMat"}, "ground_state": {"method": "r²SCAN", "program": "dft", "energy_above_hull_meV_per_atom": 0}, "notes_on_the_results": {"notes": ["By their coarse meshes of k-points, the list's energies can be several meV off.", "The magnetic order is undecided, since the lowest states are too close to rank with confidence. One of them has opposed spins and no net moment, and the values are for another. DFT often gives a metal weak moments that the real one lacks, so this one's may not be real.", "This is the lowest state found from nine collinear starts. The list's distances and energies, per Ce, are from rougher runs with fewer k-points, on the structure relaxed from parallel spins. With the full k-points, and relaxed only where that promised a gain, the best other state lies 0.1 meV per Ce higher. The list leaves out the state without moments, which lies at +9.0."]}}